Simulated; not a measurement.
{"formula": "C4H14N2O6P2Zn2", "space_group": "P2_1/c", "property": "effective masses", "method": {"name": "r²SCAN+rVV10 without spin–orbit coupling or phonons, as the bare bands' conductivity masses, averaged over each edge's carriers at 300 K", "program": "The DFT code and BoltzTraP2 26.3.1", "known_error": "We have no test on bands as narrow as its holes', whose masses depend strongly on the functional, and whose real carriers often hop as small polarons, while in our tests the electrons' masses of 12 semiconductors were 8% off HSE06's."}, "notes": ["A carrier's mass is the harmonic mean over directions.", "The distance to the next band is the least at one k-point, among the states within 0.1 eV of the edge.", "Values are capped at 50 mₑ. A heavier mass is only rough, and the interpolation's noise can make it far too light.", "Coordinates of k are in the reciprocal axes of the conventional cell.", "The remaining notes are on the crystal's structure and ground state.", "The gap in r²SCAN+rVV10 is typically 20 to 30% too narrow, by our tests."], "caution": "The crystal's structure or ground state is in some doubt; see the notes after the results.", "structure": {"cell": {"a": 8.289, "b": 8.046, "c": 7.929, "beta": 94.73}, "sites": [["N", "4e", 0.2113, 0.1457, 0.4383], ["H", "4e", 0.1434, 0.2515, 0.4301], ["H", "4e", 0.2077, 0.1064, 0.5606], ["H", "4e", 0.3497, 0.6587, 0.3679], ["H", "4e", 0.372, 0.2415, 0.2749], ["H", "4e", 0.3864, 0.5918, 0.1105], ["H", "4e", 0.4224, 0.2103, 0.9892], ["H", "4e", 0.4588, 0.5445, 0.8129], ["Zn", "4e", 0.1014, 0.5264, 0.7868], ["C", "4e", 0.3786, 0.1904, 0.4027], ["C", "4e", 0.4944, 0.0437, 0.4146], ["P", "4e", 0.1973, 0.6146, 0.419], ["O", "4e", 0.0945, 0.7286, 0.9213], ["O", "4e", 0.1282, 0.0121, 0.7873], ["O", "4e", 0.2301, 0.5375, 0.5938]], "relaxed_in": "r²SCAN+rVV10", "starting_structure": "a measured one from the Crystallography Open Database"}, "values": {"electron_mass_mₑ": 1.3, "electron_masses_by_direction_mₑ": {"at 2° from the normal to the bc plane": 33, "across that direction": 0.89}, "electron_density_of_states_mass_mₑ": 2.1, "effective_density_of_conduction_states_at_300_K_per_cm3": 7.7e+19, "conduction_bottom_at": "zone-boundary point k = (0.5, 0, 0)", "distance_to_the_next_conduction_band_eV": 0.77, "hole_mass_mₑ": 9.4, "hole_masses_by_direction_mₑ": {"along c": 5.0, "along b": 8.9, "normal to the bc plane": "over 50"}, "hole_density_of_states_mass_mₑ": 9.1, "effective_density_of_valence_states_at_300_K_per_cm3": 6.9e+20, "valence_top_at": "Γ", "distance_to_the_next_valence_band_eV": 0.0}, "ground_state": {"method": "r²SCAN+rVV10", "program": "dft", "energy_above_hull_meV_per_atom": 63, "magnetic_order": "none"}, "notes_on_the_results": {"notes": ["The valence band comes within 0.02 eV of its top at the zone-boundary point k = (0.5, 0, 0) too.", "Holes, whose edge lies at Γ: 4.96 mₑ along c, 8.88 along b and 190 normal to the bc plane, with a harmonic mean of 9.40. Their band comes within 0.02 eV of that edge at the zone-boundary point k = (0.5, 0, 0), where the gap counts as direct. Their density-of-states mass, with all bands and valleys, is 9.08 mₑ. At the edge's own wavevector, the next band lies 0.14 eV lower. Among the states within 0.1 eV of the edge, that vertical distance falls to zero.", "The remaining notes are on the crystal's structure and ground state.", "Its volume ends 6% smaller than in the measured structure from which it began."]}, "run_times": {"this_property": ["r²SCAN+rVV10 single point with band energies, 5 runs (60 atoms, 3×3×3 k-mesh): from 18 s (bands at 40 k-points) to 60 s (bands at 320 k-points) on 16 vCPUs (AMD EPYC), summing to 3.8 min.", "BoltzTraP2, band interpolation and Boltzmann transport (60 atoms, 7 bands, 509 irreducible k-points): 6 s on 4 vCPUs (AMD EPYC).", "Together these used 61 vCPU-minutes."]}}